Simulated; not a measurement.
{"title": "SF₆ breaking its S–F bond, on bare anatase TiO₂(001)", "sort": "an etchant's dissociation", "process": "chemical etching, by neutral molecules or atoms in a vacuum, with no ions, light or solvent", "equation": "the surface + SF₆(g) → 3 F (each on 1 Ti) + SF₃ (near the surface, with no covalent bond to it), with the surface's Ti97–O107 parted, where the SF₃ is held as a cation, with a Bader charge of +0.7", "notation": "A star marks an atom that is bound to the rest of the solid, a dot a dangling bond, and (g) one molecule or atom in the gas.", "surface": "bare anatase TiO₂(001).", "molecules": ["SF₆, sulfur hexafluoride"], "series": [{"series": "A molecule breaks one of its bonds on a bare surface (the surface: bare anatase TiO₂(001))", "what_changes": "the etchant", "here": "SF₆"}, {"series": "A molecule breaks one of its bonds on a bare surface (the etchant: SF₆)", "what_changes": "the surface and its site", "here": "bare anatase TiO₂(001)"}], "method": {"slab": "The slab was cut from the bulk crystal, with 4 trilayers, of which the lowest 2 are held. Its back is bare and relaxed. For this record DFT relaxed all but the 54 held atoms of the slab's 108 (Ti₃₆O₇₂), in a periodic cell of 11.33 by 11.33 Å at 90° (1.28 nm²) that is 25 Å high.", "dft": "Plane-wave PAW DFT, with a cutoff of 570 eV (around which the plane waves fade out), a 2×2 mesh of k-points shifted from Γ by 0.5 and 0.5 of a step, Gaussian smearing of 0.01 eV and a dipole correction. Each gas is one molecule in a box, at the same cutoff. Structures were converged on r²SCAN+rVV10's own forces, to 0.03 eV/Å unless a doubt says otherwise, by our optimiser, in which a learned potential only chooses the next point. Each energy is then a single point with a search for lower electronic states, magnetic ones included. The values in HSE06-D3(BJ), rev-vdW-DF2 and RPBE are such single points on r²SCAN+rVV10's structures, and not those methods' own minima or saddles. RPBE has no dispersion term, so can put a state that dispersion binds, as it does a large adsorbed molecule, far too high.", "search": "Paths were searched with the potential PET-MAD (PET-MAD-S 1.6, learned from r²SCAN without spin), with D3(BJ) added. From 2 choices of reacting atoms it relaxed 112 poses with the bonds half made, tried to climb from 21 of them to saddles, and drove the bonds from 10 other starts, and found 12 paths, repeats included. 3 of the lowest paths were then tried in DFT. The record gives one that runs downhill from the gas if there is one, and otherwise the lowest, preferring those without side reactions. Each saddle has a negative curvature in DFT, and was followed down on both sides. A lower path, or another reaction altogether, may exist. Any barrier between the gas and the path's start wasn't searched for in DFT. Beside those counts, a second search from 40 new starts, with another learned potential, offered DFT no further path. The lowest product was sought from poses of the whole gas, and then by 645 relaxations in another learned potential, with the fragments set down at random sites or as in like cases' products. DFT relaxed 4 of the forms that those searches gave. The times that are listed leave out those searches' runs on the potentials.", "zero_point_terms": "They are harmonic, from the vibrations of 14 atoms at and around the reacting bonds, with all the others held.", "warnings": "The optimiser's points go through the program's interface for dynamics, which can warn of a trajectory's energy whenever the search jumps to an unrelated structure. A real change of electronic state at a given structure shows against its single point, and is then listed as a doubt."}, "known_errors": ["This sort of step hasn't been checked against measurements. Where 17 saddles from the same search were set against experiments, mostly for small molecules on silicon and metals, r²SCAN+rVV10's energy from the gas was off by 0.38 eV on average (70% of their mean size), and too low in 16.", "In a random 44 steps with a whole barrier, a harder search from another seed moved that by a mean 0.04 eV (3%), and lowered no highest saddle by over 0.05 eV, but in two it found only a barrier 0.3 or 0.5 eV (5 or 48%) higher. Of eight with a partial or stray path, it lowered one by 1.05 eV (75% of those barriers' mean). Of 11 with no barrier, it gave a saddle in one. ", "Energies are electronic ones, extrapolated to no smearing, with no zero-point, thermal or entropy terms and no spin–orbit coupling. They hold for this slab and coverage, and the slab's size wasn't varied for this case.", "The usual search tries only some starts, at nearby pairs of sites, so for a dissociation it can miss a much easier route, such as an attack from another side or by a farther atom."], "doubts": ["This slab is the plain cut, which leaves out any reconstruction of the real clean face. An adsorbate can open its strained Ti–O–Ti bridges.", "Some of these results are doubtful; see the notes after them."], "reacting_bonds": {"mechanism_searched": "One S–F bond parts. The halves were drawn towards open atoms of the surface, but are free to end anywhere, or to part further.", "site_and_mechanism": "with F drawn to Ti and S to O", "bonds_to_break": ["F110–S109"], "pairs_that_the_search_drew_together": ["Ti91–F110", "O100–S109"]}, "outcome": "One saddle was found on the path. The lowest product found with no other bond of the gas parted is F (on 1 Ti) + SF₅ (on 1 O and 2 Ti).", "values": [{"quantity": "barrier", "definition": "The energy of the saddle less that of the path's start.", "eV": null, "withheld_because": ["The single point of the saddle, whose energy is the one used, lies 0.27 eV below the run that made its structure, so the two are probably in different electronic states."]}, {"quantity": "saddle's energy from the gas", "definition": "The energy of the saddle less that of the reactants apart. It's negative where the saddle lies below the gas's level.", "eV": null, "withheld_because": ["The single point of the saddle, whose energy is the one used, lies 0.27 eV below the run that made its structure, so the two are probably in different electronic states."]}, {"quantity": "reverse barrier", "definition": "The energy of the saddle less that of the path's end.", "eV": null, "withheld_because": ["The single point of the saddle, whose energy is the one used, lies 0.27 eV below the run that made its structure, so the two are probably in different electronic states."]}, {"quantity": "largest rise", "definition": "Each method's own largest rise from one state to a later one, between the reactants and the products, among the states that it calculated. In r²SCAN+rVV10 it's from the path's start to the saddle.", "eV": null, "withheld_because": ["The single point of the saddle, whose energy is the one used, lies 0.27 eV below the run that made its structure, so the two are probably in different electronic states."]}, {"quantity": "adsorption energy", "definition": "The energy of the path's start less that of the reactants apart. It's negative where the gas binds, before it reacts. Only places near the reacting sites were searched.", "eV": {"r²SCAN+rVV10": -0.3, "HSE06-D3(BJ)": -0.26, "rev-vdW-DF2": -0.17, "RPBE": 0.24}, "agreement": "The slab's 3 methods with dispersion agree on the sign, and span 0.13 eV, or 43% of r²SCAN+rVV10's value. RPBE, without dispersion, has the opposite sign to r²SCAN+rVV10.", "zero_point_term_to_add_eV": {"r²SCAN+rVV10": 0.01}}, {"quantity": "reaction energy", "definition": "The energy of the path's end less that of the reactants apart. It's negative where the step releases energy. The product is the minimum in which this path ends, and may not be the lowest.", "eV": {"r²SCAN+rVV10": -0.71, "HSE06-D3(BJ)": -0.52, "rev-vdW-DF2": -0.39, "RPBE": 0.27}, "agreement": "The slab's 3 methods with dispersion agree on the sign, and span 0.32 eV, or 45% of r²SCAN+rVV10's value. RPBE, without dispersion, has the opposite sign to r²SCAN+rVV10.", "zero_point_term_to_add_eV": {"r²SCAN+rVV10": -0.15}}, {"quantity": "reaction energy to the lowest product found", "definition": "The energy of the same bond's splitting, to the lowest product of a separate search over sites and conformers, which a learned potential proposed and DFT relaxed. No path to that product was calculated. This case's series take this value. In it S109 is bonded to O101, F114, F115, F111, F113 and F112; F110 is bonded to Ti97. The lowest product also has Ti97–O107 parted, which its energy includes.", "eV": {"r²SCAN+rVV10": -2.75, "HSE06-D3(BJ)": -2.82, "rev-vdW-DF2": -2.37, "RPBE": -1.52}, "agreement": "The slab's 3 methods with dispersion agree on the sign, and span 0.45 eV, or 16% of r²SCAN+rVV10's value. RPBE, without dispersion, has the same sign as r²SCAN+rVV10."}], "notes": ["No rate is given, since the barrier or the vibrations that were calculated don't support one.", "rev-vdW-DF2's values are less sure, since the program warned of the saddle (unconfirmed state).", "RPBE's values are less sure, since the program warned of the saddle (unconfirmed state)."], "states": {"about": "All of these are r²SCAN+rVV10's, unless a key names another method. An atom's number is its place in the cell, and a bonded neighbour is any atom within about 1.3 times the sum of the covalent radii, which at a saddle can be a mere contact. Energies count from the surface before the step, with any arriving gas far away. An imaginary wavenumber is from DFT's curvature along a direction that the optimiser's model gave, so its size is a lower limit. Atoms' moments are Hirshfeld's. A slab's gap and edges are those of the whole thin slab at its k-points, surface states and underside included, so they aren't the material's own. Those points omit Γ, so they can overstate even the slab's gap, and serve only to compare states. Where a molecule has no bound empty level, its LUMO is a state of its box. The dipole is the whole cell's, and is positive where its positive end is on top.", "in_order": [{"state": "the surface before the step", "is": "a minimum", "bonded_neighbours_Å": {"Ti91": "O100 1.74, O73 1.92, O88 1.94, O82 1.94, O101 2.19", "O100": "Ti91 1.74, Ti93 2.19"}, "bader_charges_e": {"Ti91": 2.29, "O100": -1.1}, "gap_eV": {"r²SCAN+rVV10": 2.63, "HSE06-D3(BJ)": 3.79}, "band_edges_from_the_vacuum_eV": {"r²SCAN+rVV10": {"highest_filled": -6.86, "lowest_empty": -4.22}, "HSE06-D3(BJ)": {"highest_filled": -7.54, "lowest_empty": -3.76}}, "dipole_e_Å": -0.01}, {"state": "the arriving gas", "is": "a molecule of SF₆", "lengths_Å": {"F110–S109": 1.57}, "bonded_neighbours_Å": {"S109": "F111 1.57, F115 1.57, F113 1.57, F114 1.57, F110 1.57, F112 1.57", "F110": "S109 1.57"}, "bader_charges_e": {"S109": 4.15, "F110": -0.69}, "homo_lumo_gap_eV": {"r²SCAN+rVV10": 8.23, "HSE06-D3(BJ)": 10.01}}, {"state": "the path's start", "is": "a minimum", "energy_eV": -0.3, "lengths_Å": {"F110–S109": 1.57, "Ti91–F110": 4.13, "O100–S109": 3.66}, "bonded_neighbours_Å": {"Ti91": "O100 1.73, O73 1.93, O82 1.94, O88 1.94, O101 2.18", "O100": "Ti91 1.73, Ti93 2.23", "S109": "F110 1.57, F115 1.57, F113 1.57, F111 1.57, F114 1.59, F112 1.59", "F110": "S109 1.57"}, "bader_charges_e": {"Ti91": 2.28, "O100": -1.09, "S109": 4.15, "F110": -0.69, "sum over the atoms from the gas": -0.02}, "gap_eV": {"r²SCAN+rVV10": 2.64, "HSE06-D3(BJ)": 3.79}, "dipole_e_Å": 0.14}, {"state": "the saddle", "is": "a saddle", "lengths_Å": {"F110–S109": 2.05, "Ti91–F110": 1.99, "O100–S109": 3.12}, "imaginary_wavenumber_per_cm": 170, "bonded_neighbours_Å": {"Ti91": "O100 1.71, O82 1.94, O88 1.95, O73 2.06, O101 2.25, F110 1.99", "O100": "Ti91 1.71, Ti93 2.11", "S109": "F113 1.56, F115 1.56, F111 1.61, F114 1.66, F110 2.05, F112 2.13", "F110": "Ti91 1.99, S109 2.05"}, "bader_charges_e": {"Ti91": 2.33, "O100": -1.0, "S109": 3.05, "F110": -0.61, "sum over the atoms from the gas": -0.76}, "moments_muB": {"cell": 0.0, "S109": -0.3, "O106": 0.28, "F110": -0.15, "F114": -0.15}, "gap_eV": {"r²SCAN+rVV10": 0.21, "HSE06-D3(BJ)": 0.68}, "dipole_e_Å": -0.16, "other_bonds_since_the_reactants": "Ti93–F112 formed"}, {"state": "the path's end", "is": "a minimum", "energy_eV": -0.71, "lengths_Å": {"F110–S109": 2.25, "Ti91–F110": 1.88, "O100–S109": 3.09}, "bonded_neighbours_Å": {"Ti91": "O101 1.83, O82 1.94, O88 1.94, O73 2.07, O100 2.10, F110 1.88", "O100": "Ti91 2.10, Ti93 2.11", "S109": "F111 1.54, F113 1.55, F115 1.56", "F110": "Ti91 1.88"}, "bader_charges_e": {"Ti91": 2.39, "O100": -0.73, "S109": 2.77, "F110": -0.67, "sum over the atoms from the gas": -1.21}, "moments_muB": {"cell": 0.0, "O105": -0.88, "O100": 0.86}, "gap_eV": {"r²SCAN+rVV10": 1.59, "HSE06-D3(BJ)": 2.95}, "dipole_e_Å": -0.34, "other_bonds_since_the_reactants": "Ti93–F112 and Ti97–F114 formed, and Ti91–O100, Ti96–O105, Ti97–O107, S109–F112 and S109–F114 parted"}]}, "structures": {"about": "Positions in Å of the reacting groups and the atoms that hold them, with the vacuum along +z. The minima and saddles are r²SCAN+rVV10's. The slab is periodic in its plane, so two bonded atoms may be printed a cell apart.", "the path's start": "O73 11.33 1.76 11.66; O82 13.22 2.04 13.23; O88 9.44 2.04 13.22; Ti91 11.33 1.82 13.59; Ti93 11.33 -2.00 13.61; Ti97 7.55 1.80 13.59; O100 11.33 0.17 14.13; O101 11.33 3.92 14.16; S109 11.30 -1.68 17.29; F110 11.33 -0.11 17.24; F111 12.43 -1.67 18.38; F112 12.41 -1.73 16.15; F113 10.20 -1.63 18.40; F114 10.18 -1.69 16.17; F115 11.28 -3.24 17.33", "the saddle": "O73 11.32 1.91 11.63; O82 13.20 1.99 13.24; O88 9.44 1.97 13.26; Ti91 11.33 1.74 13.68; Ti93 11.32 -2.08 13.73; Ti97 7.56 1.83 13.56; O100 11.31 0.03 13.67; O101 11.30 3.95 14.14; S109 10.71 0.06 16.72; F110 11.40 1.68 15.67; F111 12.11 0.05 17.53; F112 11.43 -1.62 15.63; F113 10.13 1.18 17.64; F114 9.35 0.07 15.77; F115 10.13 -1.08 17.62", "the path's end": "O73 11.30 2.02 11.67; O82 13.18 1.86 13.27; O88 9.43 1.78 13.29; Ti91 11.30 2.06 13.73; Ti93 11.32 -2.13 13.73; Ti97 7.56 1.47 13.74; O100 11.36 -0.03 13.58; O101 11.32 3.87 14.00; S109 9.96 -0.02 16.34; F110 11.17 1.71 15.58; F111 11.10 -0.06 17.37; F112 11.12 -1.75 15.57; F113 9.17 1.10 17.06; F114 7.56 2.38 15.23; F115 9.12 -1.16 16.99"}, "notes_on_the_results": {"doubts": ["By the path's end, Ti96–O105, S109–F112 and S109–F114 parted too. The search didn't ask for that, and the energies include it.", "A lower electronic state turned up at the path's end, and was relaxed there. The path itself was followed in a higher one."]}, "run_times": ["search for the step's paths with the learned potential PET-MAD and D3(BJ) (115 atoms): 5,150 s on 16 vCPUs (AMD EPYC).", "starts for a second search with the learned potential PET-MAD and D3(BJ) (115 atoms): 558 s on 8 vCPUs (AMD EPYC).", "searches for saddles and their ends with a learned potential, and not DFT (115 atoms): 63 s on one shared H100.", "r²SCAN+rVV10 relaxation, with the learned potential PET-MAD choosing the steps, 9 runs (108 to 115 atoms): 106 to 3,747 s each on 16 vCPUs (AMD EPYC, AMD EPYC 9755, Intel Xeon, Intel Xeon 6975P-C).", "r²SCAN+rVV10 single point, with a search for lower electronic states, 12 runs (108 to 115 atoms): 292 to 1,560 s each on 16 vCPUs (AMD EPYC, AMD EPYC 9755, Intel Xeon, Intel Xeon 6975P-C).", "r²SCAN+rVV10 relaxation of a molecule in the DFT code, with the learned potential PET-MAD choosing the steps (7 atoms): 19 s on 8 vCPUs (AMD EPYC).", "r²SCAN+rVV10 single point of a molecule in the DFT code, with a search for lower electronic states (7 atoms): 17 s on 8 vCPUs (AMD EPYC).", "r²SCAN+rVV10 search for saddles and their ends in the DFT code, with the learned potential PET-MAD choosing the steps, 2 runs (115 atoms): 2,608 to 52,803 s each on 16 vCPUs (AMD EPYC).", "rev-vdW-DF2 single point, with a search for lower electronic states, 2 runs (108 to 115 atoms): 222 to 326 s each on 16 vCPUs (AMD EPYC 9755, Intel Xeon).", "RPBE single point, with a search for lower electronic states, 2 runs (108 to 115 atoms): 99 to 225 s each on 16 vCPUs (Intel Xeon, Intel Xeon 6975P-C).", "HSE06-D3(BJ) single point, with a search for lower electronic states, 2 runs (108 to 115 atoms): 35 to 49 s each on one H100.", "ωB97M-V single point, with a search for lower electronic states (115 atoms): 106 s on one H100.", "rev-vdW-DF2 single point of a molecule in the DFT code, with a search for lower electronic states (7 atoms): 13 s on 8 vCPUs (AMD EPYC).", "RPBE single point of a molecule in the DFT code, with a search for lower electronic states (7 atoms): 8 s on 8 vCPUs (AMD EPYC).", "HSE06-D3(BJ) single point of a molecule in the DFT code, with a search for lower electronic states (7 atoms): 31 s on 8 vCPUs (AMD EPYC).", "rev-vdW-DF2 single points on 3 structures in the DFT code, with a search for lower electronic states (115 atoms): 2,170 s on 16 vCPUs (AMD EPYC 9755).", "RPBE single points on 3 structures in the DFT code, with a search for lower electronic states (115 atoms): 1,645 s on 16 vCPUs (Intel Xeon 6975P-C).", "HSE06-D3(BJ) single points on 3 structures in the DFT code, with a search for lower electronic states (115 atoms): 133 s on one H100.", "r²SCAN+rVV10 force constants by finite differences in the DFT code, 4 runs (108 to 115 atoms): 1,053 to 11,999 s each on 16 vCPUs (Intel Xeon, Intel Xeon 6975P-C).", "r²SCAN+rVV10 force constants by finite differences in the DFT code (7 atoms): 94 s on 8 vCPUs (AMD EPYC)."]}